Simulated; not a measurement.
{"formula": "Fe2Co3Pt3", "space_group": "Pmmm", "property": "magnetocrystalline anisotropy and orbital moments", "method": {"name": "r²SCAN with spin–orbit coupling, in the projected form, by second variation, summed by tetrahedra", "program": "dft", "known_error": "On 20 ferromagnetic metals in our tests, given their measured structures and orders, it had the measured easy direction for 16 and the anisotropy constant within a factor of two for 10, but another order can reverse its sign. r²SCAN has no unique form for spins that can tilt. On 60 random magnets with small cells, in the DFT code but with smearing, older PAW data and coarser k-meshes, the spin–orbit part in its multicollinear form, which we trust less, differed from the projected form's by a median of 21%, and had the other sign for 6. In the projected form, second variation came within 10% of self-consistent runs for 56 of the 58 of those that had both."}, "notes": ["The anisotropy field is 2K/M, the magnetic hardness is √(K/μ₀M²), and the bound on the energy product is for a coercivity as large as that field.", "With so heavy an element, second variation can be a third off a self-consistent result.", "The anisotropy is for 0 K, and includes the dipolar energy. We haven't tested the orbital moments against measurements.", "An element's sites are numbered as they come in the structure.", "The remaining notes are on the crystal's structure and ground state.", "r²SCAN puts the magnetic metals Cr, Fe and Co too low in energy beside many of their compounds, so one that has been made can seem unstable, most of all where that element is among its competing phases.", "r²SCAN can give a metal moments that are too large, or that the real one lacks, and can choose the wrong order."], "values": {"anisotropy_constant_MJ_per_m3": 4.21, "anisotropy_energy_meV_per_magnetic_atom": 0.55, "easy_axis": "a", "hard_axis": "c", "direction_is_clear_of_the_k_point_error": true, "anisotropy_field_T": 7.2, "magnetic_hardness_parameter": 1.56, "bound_on_the_energy_product_kJ_per_m3": 433, "spin_magnetisation_T": 1.48, "orbital_moments_μB": {"spins along a": {"Fe": 0.064, "Co1": 0.057, "Co2": 0.063, "Co3": 0.079, "Pt1": 0.086, "Pt2": 0.078}, "spins along b": {"Fe": 0.072, "Co1": 0.068, "Co2": 0.069, "Co3": 0.079, "Pt1": 0.088, "Pt2": 0.083}}}, "structure": {"cell": {"a": 3.644, "b": 3.777, "c": 7.602}, "sites": [["Fe", "2q", 0, 0, 0.2404], ["Co", "1b", 0.5, 0, 0], ["Co", "1e", 0, 0.5, 0], ["Co", "1g", 0, 0.5, 0.5], ["Pt", "1d", 0.5, 0, 0.5], ["Pt", "2t", 0.5, 0.5, 0.241]], "relaxed_in": "r²SCAN", "starting_structure": "a calculated one from the Alexandria database"}, "ground_state": {"method": "r²SCAN", "program": "dft", "energy_above_hull_meV_per_atom": 34, "magnetic_order": "ferromagnetic"}, "notes_on_the_results": {"notes": ["Spin–orbit coupling is added to the collinear state by second variation. In r²SCAN the spin moments within atomic spheres are Fe 3.29, Co1 1.96, Co2 2.13, Co3 2.09, Pt1 0.42, Pt2 0.36 μB. The magnetic atoms are taken to be those of Fe, Co1, Co2 and Co3.", "The easiest direction is a. Spins along b cost 0.55 meV per magnetic atom more, and along c, the hardest, 0.71. The barrier between the first two is K = 4.21 MJ/m³, to within about 0.16 from the k-points and how they are summed.", "In meV per magnetic atom, the energy along b less that along a is made of +0.53 from spin–orbit coupling in second variation with smearing, +0.03 from removing the smearing and −0.01 from the dipolar fields between the atoms (without a sample's shape). Half the change in each element's spin–orbit energy is Fe −0.12, Co −0.16, Pt +0.73. That splits what two elements cause together equally between them, and would add up to the first part if second order were exact.", "Orbital moments are means over a site's atoms, projected on orthogonalised (Löwdin) atomic orbitals, in second variation, and positive where parallel to the atom's spin.", "The dipolar part is summed over the spin density of the run without spin–orbit coupling. It leaves out each atom's field on itself, taking an atom to be all the points that lie nearest to it.", "In its projected form, r²SCAN sees the spin density only along the direction that is being tested, so a tilt of the spins away from that direction has no exchange field.", "The finest k-mesh has 13,230 points. The directions' energies are summed on it by tetrahedra, which have no smearing but converge more slowly with the k-mesh. The density, the spin and orbital moments and the elements' shares have a Gaussian smearing of 0.1 eV. The PAW data and the cutoff, of 627 eV, are the defaults of the DFT code."]}, "run_times": {"this_property": ["r²SCAN single point (8 atoms, 490 k-points, spin-polarised): 41 s on 8 vCPUs (Intel Xeon).", "NumPy and SciPy, dipolar sum over the spin density: 4 s on 8 vCPUs (Intel Xeon).", "r²SCAN single point with force-theorem magnetic anisotropy, continued from the converged state, 2 runs (8 atoms, 490 k-points, spin-polarised): 7.4 min (3,920-point k-mesh for the non-self-consistent bands) and 16 min (13,230-point k-mesh for the non-self-consistent bands) on 8 vCPUs (Intel Xeon).", "Together these used 3.3 vCPU-hours."]}}